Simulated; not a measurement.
{"formula": "CuMnIrO6", "space_group": "P-1", "property": "relaxed structure and formation energy", "method": {"name": "r²SCAN+U (U = 3 eV on Cu and 1.7 eV on Mn)", "program": "dft", "known_error": "On oxides, oxysalts and halides of mono- and divalent Cu in our tests, each left out of the fit of its elements' energies, it missed measured formation enthalpies by 0.02 eV per atom on average. Its competing phases and elements may have used any of our builds. Put on one zero, their energies agreed within 0.13 meV per atom in nine of ten, but about one magnetic run in fifty ended in another state."}, "notes": ["A learned potential took the relaxation's first steps, and DFT finished it. No distortion of lower symmetry was looked for, except any that an order of spins or orbitals brings, so the crystal may be unstable against one.", "The values with spin–orbit coupling rest on a further run, with no atom moved and the spins started along c. All the others leave it out.", "The hull is built from a list of measured and predicted phases of these elements, in the same method. Most of those were relaxed by a learned potential and then loosely by DFT, which in a few left the potential's cell as it was.", "The energies of the metals with a U, and of O₂, F₂ and Cl₂, each have a shift that is fitted to measured formation enthalpies.", "A label such as Cu1 counts that element's sites, in the structure's order.", "The formation energy is relative to Cu's fitted energy, Mn's fitted energy, fcc Ir and O₂'s fitted energy.", "Our list of phases has no other structure of this formula, so none was compared.", "Its gap is called direct or indirect in the zone of the magnetic cell, which is twice as large as the crystal's primitive cell and folds its bands.", "With spin–orbit coupling a gap in r²SCAN+U is usually too narrow, so it needn't be nearer the real one than the gap without.", "The magnetic orders were compared without spin–orbit coupling, which is strong on Ir, and can change which is lowest.", "r²SCAN+U can choose the wrong magnetic order, or give one to a crystal that really has none.", "Where Cu is beyond divalent, the gap and the moments can be false: r²SCAN with a U gave both to LaCuO₃, whose films are paramagnetic metals (Wang et al., arXiv:2504.07369, 2025).", "With a U, an order of the d orbitals can distort a crystal far more than it really does."], "caution": "Some of these results are doubtful; see the notes after them.", "values": {"formation_energy_eV_per_atom": -1.088, "energy_above_hull_meV_per_atom": 65, "band_gap_eV": 0.5, "gap_is_direct": false, "least_direct_gap_eV": 0.56, "density_g_per_cm3": 7.21, "volume_Å3_per_atom": 10.41, "magnetic_order": "antiferromagnetic", "kind_of_order_is_decided_in_this_method": true, "net_moment_μB_per_formula_unit": 0.0, "formation_energy_with_spin_orbit_eV_per_atom": -1.097, "band_gap_with_spin_orbit_eV": 0.4, "dimensions_of_bonding": 3, "is_polar": false, "nearest_neighbours_Å": {"Mn–O": 1.87, "Ir–O": 1.89, "Cu–O": 1.98}, "neighbours": {"Cu1 and Cu2": "6 O (4 at 1.98 to 2.01 and 2 at 2.35 to 2.36 Å) [CuO₆ octahedron, uneven bonds, angles 86 to 94°]", "Mn": "6 O (2 at 1.87, 1 at 1.89 and 3 at 1.90 Å) [MnO₆ octahedron, angles 83 to 95°]", "Ir": "6 O at 1.89 to 1.95 Å [IrO₆ octahedron, angles 81 to 95°]", "O1, O2, O3 and O4": "1 Mn at 1.89 to 1.90 Å, 1 Ir at 1.93 to 1.95 Å and 1 Cu at 1.98 to 2.01 Å", "O5 and O6": "1 Mn at 1.87 Å, 1 Ir at 1.89 Å (Mn–O–Ir 97°) and 1 Cu at 2.35 to 2.36 Å"}, "shortest_distances_of_other_pairs_Å": {"Mn–Ir": 2.83, "Cu–Ir": 3.49, "Cu–Mn": 3.5}, "lowest_mixture_of_other_formulas": [{"formula": "CuIr2O6", "space_group": "P4_2/mnm", "share_of_atoms": 0.5, "formation_energy_eV_per_atom": -0.901, "structure_is_by_analogy": true}, {"formula": "MnO2", "space_group": "P4_2/mnm", "share_of_atoms": 0.333, "formation_energy_eV_per_atom": -1.836, "structure_is_from": "the Materials Project"}, {"formula": "CuO", "space_group": "C2/c", "share_of_atoms": 0.111, "formation_energy_eV_per_atom": -0.813, "structure_is_from": "the Materials Project"}, {"formula": "O2", "share_of_atoms": 0.056}], "energy_above_that_mixture_meV_per_atom": 65}, "structure": {"cell": {"a": 4.903, "b": 4.91, "c": 8.828, "alpha": 93.15, "beta": 92.55, "gamma": 117.65}, "sites": [["Cu", "1a", 0, 0, 0], ["Cu", "1b", 0, 0, 0.5], ["Mn", "2i", 0.3292, 0.6697, 0.2497], ["Ir", "2i", 0.3345, 0.6673, 0.7489], ["O", "2i", 0.008, 0.6605, 0.8678], ["O", "2i", 0.0152, 0.6649, 0.3708], ["O", "2i", 0.3327, 0.9812, 0.1318], ["O", "2i", 0.3412, 0.9929, 0.6327], ["O", "2i", 0.3719, 0.382, 0.3656], ["O", "2i", 0.3826, 0.3773, 0.8652]], "relaxed_in": "r²SCAN+U (U = 3 eV on Cu and 1.7 eV on Mn)", "before_relaxation": {"source": "a calculated one from the Alexandria database", "space_group": "P-31c", "cell": {"a": 5.007, "c": 8.741}, "sites": [["Cu", "2b", 0, 0, 0], ["Mn", "2c", "1/3", "2/3", 0.25], ["Ir", "2d", "2/3", "1/3", 0.25], ["O", "12i", 0.0024, 0.3533, 0.1289]]}}, "notes_on_the_results": {"notes": ["The crystal's structure is within 0.1 Å of space group C2/c.", "The crystal's relaxation began in space group P-31c with 18 atoms in the primitive cell, and didn't keep that symmetry.", "Through its 6 O, each Cu shares corners with 6 Mn and 6 Ir. Through its 6 O, Mn shares edges with 3 Ir, and corners with 6 Cu. Through its 6 O, Ir shares edges with 3 Mn, and corners with 6 Cu.", "Occupations of the d shells' natural orbitals, out of 1 for each spin, with U = 3 eV on Cu and 1.7 eV on Mn: Cu2, majority 1.00, 0.99 × 2, 0.98, 0.97 and minority 1.00, 0.99 × 2, 0.97, 0.35; Cu1, majority 1.00, 0.99 × 2, 0.98 × 2 and minority 1.00, 0.99 × 2, 0.98, 0.33; Mn, majority 0.99 × 2, 0.98, 0.50, 0.48 and minority 0.33, 0.32, 0.14, 0.13 × 2.", "The electrons with a U may settle in several states, and this is the lowest that a search found in this cell. The orbitals with a U have less symmetry than the starting structure, and the atoms were free to follow.", "Its band edges weren't searched for again with spin–orbit coupling, so its gap with that may be too wide.", "The crystal has moments on Ir, which has no U, and in our tests on such compounds the gap in r²SCAN+U was typically a third of HSE06's."]}, "run_times": {"relaxation_and_ground_state": ["The learned potential PET-OMat, first guess at the structure, which DFT may not use (18 atoms): 9 s on 4 vCPUs (AMD EPYC).", "r²SCAN+U single point (18 atoms, 75 k-points, spin-polarised): 27 s on 4 vCPUs (AMD EPYC).", "r²SCAN+U search for the lowest filling of the orbitals, with its SCF unconverged (18 atoms, 18 k-points, spin-polarised, light settings): 16 min on 4 vCPUs (AMD EPYC).", "r²SCAN+U single point, 11 runs (18 atoms): from 14 s to 47 s (both of those: 60 k-points, spin-polarised) on 4 vCPUs (AMD EPYC), summing to 5.9 min.", "r²SCAN+U single point, 41 runs (spin-polarised): from 9 s (18 atoms, 108 k-points, light settings) to 2.7 min (36 atoms, 240 k-points) on 16 vCPUs (AMD EPYC), summing to 17 min.", "r²SCAN+U relaxation, 7 runs (spin-polarised): from 22 s (18 atoms, 216 k-points, 2 steps) to 82 s (36 atoms, 54 k-points, 6 steps) on 16 vCPUs (AMD EPYC), summing to 6.6 min.", "r²SCAN+U search for the lowest filling of the orbitals, 2 runs (spin-polarised, light settings): 35 s (36 atoms, 8 k-points) and 71 s (18 atoms, 18 k-points) on 4 vCPUs (AMD EPYC).", "r²SCAN+U single point with band energies, 4 runs (36 atoms, spin-polarised): from 23 s (40 k-points, bands at 15 k-points) to 2.6 min (240 k-points, bands at 180 k-points) on 16 vCPUs (AMD EPYC), summing to 5.2 min.", "r²SCAN+U+SOC single point with band energies (36 atoms, 40 k-points, bands at 15 k-points): 92 s on 16 vCPUs (AMD EPYC).", "Together these used 9.7 vCPU-hours."]}}